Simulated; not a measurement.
{"formula": "Cu3MgCo4O12", "space_group": "Im-3", "property": "magnetic ground state among collinear orders", "method": {"name": "r²SCAN+U (U = 3 eV on Cu and 2.3 eV on Co)", "program": "dft", "known_error": "It can choose the wrong order, or give one to a crystal that really has none, and on three antiferromagnets of divalent Cu in our tests, r²SCAN with a U made the strongest coupling 1.3 to 1.9 times the measured one. Its competing phases and elements may have used any of our builds. Put on one zero, their energies agreed within 0.13 meV per atom in nine of ten, but about one magnetic run in fifty ended in another state."}, "notes": ["The moments are spins alone, and a site's is that within a sphere whose radius is about 0.4 of its atom's shortest bond."], "caution": "Some of these results are doubtful; see the notes after them.", "structure": {"cell": {"a": 7.045}, "sites": [["Cu", "6b", 0, 0.5, 0.5], ["Mg", "2a", 0, 0, 0], ["Co", "8c", 0.25, 0.25, 0.25], ["O", "24g", 0, 0.173, 0.3047]], "relaxed_in": "r²SCAN+U (U = 3 eV on Cu and 2.3 eV on Co)", "starting_structure": "a calculated one from the Alexandria database"}, "values": {"magnetic_order": "ferrimagnetic", "kind_of_order_is_decided_in_this_method": true, "net_moment_μB_per_formula_unit": 0.39, "magnetisation_T": 0.026, "site_moments_μB": {"Co": 0.04, "O": [0.05, -0.04]}, "spin_polarisation_at_fermi_level_percent": -33, "list_of_orders": [{"order": "weak moments", "energy_meV_per_magnetic_atom": 0}, {"order": "no moments", "energy_meV_per_magnetic_atom": 6.5}, {"order": "parallel spins (1.7 μB on Co)", "energy_meV_per_magnetic_atom": 98}, {"order": "parallel spins on Co with the smaller Co opposed (0.3 to 1.7 μB on Co)", "energy_meV_per_magnetic_atom": 156}, {"order": "spins opposed in all of the Co–Co pairs at 3.52 Å and none at 4.98 Å (1.6 μB on Co)", "energy_meV_per_magnetic_atom": 295}]}, "ground_state": {"method": "r²SCAN+U", "program": "dft", "energy_above_hull_meV_per_atom": 130}, "notes_on_the_results": {"notes": ["By their coarse meshes of k-points, the list's energies can be several meV off.", "The polarisation is averaged over about 0.1 eV, and is negative since it favours the minority spin.", "Spins are opposed in half of the Co–Cu pairs at 3.05 Å and in none of the Co–Co pairs at 3.52 Å.", "This is the lowest state found from 14 collinear starts. The list's distances and energies, per magnetic atom, are from rougher runs with fewer k-points, on the structure relaxed from parallel spins. With the two compared states relaxed and with the full k-points, the best other state whose large spins aren't parallel, which has no moments, lies 5.5 meV per magnetic atom higher. The list leaves out further states, from +159 up. The atoms that count as magnetic here are 2/3 of the Cu and all of the Co.", "A run that starts from free atoms' orbitals, with high parallel spins, ends instead in another metallic state with moments of 1.7 μB. That lies 21 meV per atom above the lowest state that a search of the orbitals finds, with both on a starting guess that a learned potential had relaxed and DFT hadn't.", "The ground state's Fermi level lies about 0.3 eV below a gap of about 0.5 eV, with 1 hole between them for every 20 atoms. It isn't a half-metal: the majority spin has a gap of 0.61 eV, but the Fermi level lies 0.26 eV below it.", "The crystal comes out as a metal with its U, which suits insulators: a U favours moments, and an order of charges or orbitals that would open a gap can be missed."]}}